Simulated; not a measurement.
{"formula": "Cd", "space_group": "P6_3/mmc", "property": "Seebeck coefficient against doping and temperature", "of": {"carriers": "electrons"}, "method": {"name": "Boltzmann equation at a constant relaxation time, on r²SCAN's bands with spin–orbit coupling", "program": "The DFT code and BoltzTraP2 26.3.1", "known_error": "In our tests on six undoped semimetals at 300 K, it had the wrong sign in four, and missed the measured coefficients by 9 to 177 μV/K. In later tests with the DFT code on ScAs and WSi₂, whose bands overlap by over 1 eV, it had the right signs, and missed their small coefficients by up to 7 μV/K. Our only test on a doped crystal whose bands overlap by over 0.1 eV in r²SCAN was Cu₃SbSe₄, which is really a semiconductor, and there it missed measured coefficients by up to 340 μV/K."}, "notes": ["Each mass is that of one parabolic band with as many electrons and the same conductivity or Seebeck coefficient. Those are of the electrons alone, and count the undoped crystal's own among them. The Seebeck mass is null where no such band was found.", "The values without an axis are for grains of all orientations side by side.", "While one sign of carrier conducts, the coefficient depends on how the relaxation time changes with energy, and not on its length. The second set of values has scattering in proportion to the density of states, which in doped crystals missed measurements by more, nearly always falling short, and sometimes had the wrong sign. Among undoped semimetals it had the measured sign in CoSi, NbP, NbAs, TaAs and ScAs, but on r²SCAN's bands not in Fe₂VAl.", "Doping only moves the Fermi level in the static crystal's bands, which is crude at 10²¹ per cm³. Phonon drag and polarons are left out, and whether the crystal can be so doped or so heated isn't calculated."], "caution": "Some of these results are doubtful; see the notes after them.", "structure": {"cell": {"a": 2.956, "c": 5.846}, "sites": [["Cd", "2c", "1/3", "2/3", 0.25]], "relaxed_in": "r²SCAN", "starting_structure": "a measured one from the Crystallography Open Database"}, "values": {"seebeck_coefficient_microvolt_per_K": null}, "ground_state": {"method": "r²SCAN", "program": "dft", "energy_above_hull_meV_per_atom": 0, "magnetic_order": "none"}, "notes_on_the_results": {"notes": ["The interpolation misses further points by about 22 meV and puts a band edge 158 meV beyond every calculated level, which is more than our check allows. So the figures are only a guide, and aren't counted as this crystal's values.", "The undoped crystal's own electrons and holes change the coefficient by 10 μV/K or more up to 10²¹ per cm³ at 300 K, up to 10²¹ at 600 K and up to 10²¹ at 900 K, and the second set's often at heavier doping and lower temperature too. Those values, of which some even have their sign reversed, hang on the overlap, and on giving electrons and holes the same relaxation time. r²SCAN can close a real gap.", "The bands have an overlap of 4.60 eV, against an overlap of 4.60 eV without spin–orbit coupling. A narrow gap or an overlap can change much with the method, and these results with it.", "Within 0.3 eV of their bottom, the conduction bands have minima at Γ (one valley).", "BoltzTraP2 interpolated the bands from 576 k-points that symmetry leaves distinct, and misses further points in and around the overlap by about 22 meV.", "If the real crystal has a gap, even HSE06 may leave it too narrow or closed, since the structure was relaxed without one, which can move the bonds that set it.", "The undoped values hang on the overlap, and the coefficient above all on the assumption that electrons and holes have the same relaxation time. At 300, 600 and 900 K the two sets disagree even in its sign, so the bands alone don't settle it.", "No doping that was calculated gives the coefficient the carriers' own sign, so they have no power factor."]}, "run_times": {"this_property": ["r²SCAN+SOC single point with band energies, 3 runs (2 atoms, 1,372 k-points): from 11 s (bands at 84 k-points) to 26 s (bands at 247 k-points) on 4 vCPUs (Intel Xeon), summing to 63 s.", "BoltzTraP2, band interpolation and Boltzmann transport (2 atoms, 6 bands, 576 irreducible k-points): 18 s on 4 vCPUs (AMD EPYC).", "BoltzTraP2, band interpolation and search for valleys (2 atoms, 6 bands, 576 irreducible k-points): 11 s on 4 vCPUs (AMD EPYC).", "Together these used 6.1 vCPU-minutes."]}}